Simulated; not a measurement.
{"formula": "C6H14O6", "space_group": "P2_1", "property": "refractive index and optical absorption", "method": {"name": "r²SCAN+rVV10 by independent particles, moved to HSE06's gap, without excitons, local fields, phonons or spin–orbit coupling", "program": "dft", "known_error": "In our tests on three crystals of molecules or rare-gas atoms the refractive index was 6 to 9% too high, partly because their relaxed cells are denser than the measured ones."}, "notes": ["The onsets rest on HSE06's gap, which is too narrow in such crystals, and leave out excitons, which lower a real edge and so take back much of that error, or reverse it. In our two tests, that gap lay 0.3 and 0.4 eV above the measured edge of absorption.", "The remaining notes are on the crystal's structure and ground state.", "In a crystal of molecules, the gap in r²SCAN+rVV10 was typically 35 to 45% narrower than by G₀W₀ in our tests."], "structure": {"cell": {"a": 4.826, "b": 18.212, "c": 4.911, "beta": 118.12}, "sites": [["C", "2a", 0.0824, 0, 0.3153], ["C", "2a", 0.0812, 0.1392, 0.3671], ["C", "2a", 0.1251, 0.8615, 0.3388], ["C", "2a", 0.2455, 0.2104, 0.3669], ["C", "2a", 0.2545, 0.0721, 0.3358], ["C", "2a", 0.2836, 0.9332, 0.3357], ["H", "2a", 0.0831, 0.1359, 0.5911], ["H", "2a", 0.1306, 0.4986, 0.9085], ["H", "2a", 0.1432, 0.9757, 0.742], ["H", "2a", 0.1258, 0.8563, 0.5619], ["H", "2a", 0.1054, 0.2564, 0.3783], ["H", "2a", 0.2368, 0.3069, 0.978], ["H", "2a", 0.2633, 0.8162, 0.318], ["H", "2a", 0.2798, 0.6175, 0.0577], ["H", "2a", 0.2777, 0.0772, 0.1247], ["H", "2a", 0.2918, 0.5457, 0.4478], ["H", "2a", 0.462, 0.1927, 0.1171], ["H", "2a", 0.4761, 0.2121, 0.5723], ["H", "2a", 0.5052, 0.9356, 0.5527], ["H", "2a", 0.53, 0.9067, 0.116], ["O", "2a", 0.0192, 0.4953, 0.4576], ["O", "2a", 0.1874, 0.3585, 0.9086], ["O", "2a", 0.24, 0.6403, 0.861], ["O", "2a", 0.2758, 0.2201, 0.0939], ["O", "2a", 0.348, 0.9376, 0.082], ["O", "2a", 0.4423, 0.5733, 0.4027]], "relaxed_in": "r²SCAN+rVV10", "starting_structure": "a measured one from the Crystallography Open Database"}, "values": {"refractive_index_at_long_wavelengths": 1.57, "electronic_permittivity": 2.48, "refractive_index_at_589_nm": 1.58, "refractive_index_at_589_nm_by_polarisation": {"along b": 1.57, "at 4° from a": 1.58, "nearly perpendicular to the ab plane": 1.6}, "birefringence_at_long_wavelengths": 0.032, "birefringence_at_589_nm": 0.033, "abbe_number": 80, "onset_of_direct_absorption_at_1_per_μm_eV": 7.31, "onset_above_band_gap_eV": 0.19, "onset_of_direct_absorption_at_10_per_μm_eV": 8.6, "direct_absorption_at_589_nm_per_μm": 0, "efficiency_of_an_ideal_solar_cell_0.5_μm_thick_by_direct_absorption_percent": 0.0}, "ground_state": {"method": "r²SCAN+rVV10", "program": "dft", "energy_above_hull_meV_per_atom": 179, "magnetic_order": "none"}, "notes_on_the_results": {"notes": ["Every transition is moved up by 1.26 eV, which makes the least direct gap 7.28 eV, as in HSE06. The band gap in HSE06 is 7.11 eV, and without phonons nothing is absorbed between the two.", "The transition across r²SCAN+rVV10's least direct gap, at Γ, is weak: its Kane energy 2|p|²/m is 0.02 eV, as a mean over polarisations. The first transition at that point whose mean Kane energy is 1 eV or more lies 2.72 eV higher.", "Some polarisation reaches 1 per μm at 7.28 eV, and at 7.92 eV all of them do, a spread of 0.64 eV. The first polarisation lies along b and the last at 3° from a, 90° apart."]}, "run_times": {"this_property": ["HSE06 single point with band energies (52 atoms, 16 k-points, bands at 6 k-points): 29 s on 16 vCPUs (AMD EPYC).", "r²SCAN+rVV10 single point with independent-particle optics (52 atoms, 48 k-points, 24-point k-mesh for the optics, 186 bands, k·p interpolation between the k-points): 37 s on 16 vCPUs (AMD EPYC).", "r²SCAN+rVV10 single point with independent-particle optics (52 atoms, 48 k-points, 1 k-point for the optics, 81 empty bands): 24 s on 16 vCPUs (AMD EPYC).", "Together these used 24 vCPU-minutes."]}}